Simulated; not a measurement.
{"formula": "Mg3TeSe2", "space_group": "Cc", "property": "point defect", "of": {"defect": "interstitial H"}, "method": {"name": "DD-RSH-CAM supercell at one k-point, with the atoms held where r²SCAN+rVV10 left them after a search in PBEsol, and corrected for its size", "program": "VASP 6.6.1, with our DFT code for the band gap and the permittivities, and pydefect 0.10.1 for the correction", "known_error": "Hydrogen's levels were 0.13 eV from measured ones on average in eight semiconductors, though in wide gaps it came out deep where a shallow state is also seen."}, "notes": ["Charges from +1 to −1 were calculated, in a supercell of 48 atoms whose images lie 11.4 Å apart. There, at one mean-value k-point, away from Γ, VASP relaxed twelve defect structures with PBEsol, and then, with r²SCAN+rVV10, the best at each charge that the defect held. A relaxation stops, often at its first step in the second functional, once it is predicted to gain under 4 meV more in the first or 8 meV in the second, and that gain is counted. One that runs out of steps may have up to 50 meV left. The size correction (after Kumagai and Oba) uses a static permittivity of 6.9 to 7.0 by axis.", "VASP then ran DD-RSH-CAM on four of the defect's structures and on the perfect cell, with the atoms held. Those are the states that were stable in r²SCAN or might become so, and the hybrid hasn't tested any other charge. The valence-band top is the perfect cell's highest level, moved by r²SCAN's step from its k-point to the true top, and the gap of 4.0 eV is DD-RSH-CAM's by our DFT code. These values leave out spin–orbit coupling, which narrows the ground state's gap by 0.13 eV. DD-RSH-CAM's share of exact exchange falls from 100% at short range to 22% at long range, which is the inverse of the crystal's electronic permittivity, and is half way between at 0.4 Å.", "Only its likeliest places were calculated, so a lower one may have been missed. Only the nearest neighbours are listed, so longer bonds may be left out.", "The remaining notes are on the crystal's structure and ground state.", "The gap in r²SCAN+rVV10 is typically 20 to 30% too narrow, by our tests.", "With spin–orbit coupling a gap in r²SCAN+rVV10 is usually too narrow, so it needn't be nearer the real one than the gap without."], "structure": {"cell": {"a": 7.461, "b": 12.939, "c": 7.452, "beta": 109.3}, "sites": [["Mg", "4a", 0, 0.0824, 0], ["Mg", "4a", 0.0262, 0.239, 0.5018], ["Mg", "4a", 0.031, 0.4057, 0.0222], ["Te", "4a", 0.3934, 0.086, 0.1308], ["Se", "4a", 0.3928, 0.2544, 0.6339], ["Se", "4a", 0.3947, 0.4175, 0.1332]], "relaxed_in": "r²SCAN+rVV10", "starting_structure": "a calculated one from the Alexandria database"}, "values": {"host_band_gap_eV": 4.04, "stable_charges": [1, -1], "transition_levels": [{"charges": "+1/-1", "above_valence_band_eV": 2.02, "below_conduction_band_eV": 2.02}]}, "ground_state": {"method": "r²SCAN+rVV10", "program": "our DFT code", "energy_above_hull_meV_per_atom": 27, "magnetic_order": "none"}, "notes_on_the_results": {"notes": ["As the Fermi level rises through the gap, the defect's charge goes from +1 to −1. (+1/−1) lies 2.02 eV above the valence-band top and 2.02 eV below the conduction-band bottom. It takes more than one electron at once (negative U), and there the charge 0 lies 0.60 eV higher.", "Counting from the valence-band top, the study from r²SCAN+rVV10's energies, in HSE06's gap of 3.2 eV, has (+1/−1) at 1.47 eV. That puts (+1/−1) 1.77 eV below HSE06's conduction-band bottom.", "At a charge of +1, it has 1 Te at 1.69 Å. At a charge of −1, it has 3 Mg at 1.97 to 2.06 Å."]}, "run_times": {"this_property": ["Our DFT code, r²SCAN DFPT permittivity and Born charges with their ground state (12 atoms, 60 k-points, further k-points of its own for the field's response): 62 s on 16 vCPUs (AMD EPYC).", "Our DFT code, RPA@r²SCAN dielectric matrix at one q-point with its ground state (12 atoms, 3 k-points, 1,416 empty bands, 150 eV screening cutoff): 58 s on 16 vCPUs (AMD EPYC).", "Our DFT code, DD-RSH-CAM single point (12 atoms, 3×3×3 k-mesh): 70 s on 16 vCPUs (AMD EPYC).", "Our DFT code, DD-RSH-CAM's screened stand-in single point with band energies (12 atoms, 3×3×3 k-mesh, bands at 2 k-points): 2.0 min on 16 vCPUs (AMD EPYC).", "Our DFT code, r²SCAN single point, 2 runs (12 atoms): 14 s (3×3×3 k-mesh) and 37 s (5×5×5 k-mesh) on 4 vCPUs (AMD EPYC).", "Our DFT code, r²SCAN single point with band energies (12 atoms, 3×3×3 k-mesh, bands at 77 k-points): 17 s on 16 vCPUs (AMD EPYC).", "Our DFT code, r²SCAN single point with band energies, 2 runs (12 atoms): 19 s (3×3×3 k-mesh, bands at 10 k-points) and 27 s (4×4×4 k-mesh, bands at 4 k-points) on 4 vCPUs (AMD EPYC).", "Our DFT code, HSE06 single point with band energies (12 atoms, 3×3×3 k-mesh, bands at 2 k-points): 2.1 min on 16 vCPUs (AMD EPYC).", "Our DFT code, r²SCAN DFPT Γ-point phonons, permittivity and Born charges with their ground state (12 atoms, 3×3×3 k-mesh, further k-points of its own for the field's response): 74 s on 16 vCPUs (AMD EPYC).", "pydefect, finite-size charge corrections, 23 runs: 2 to 4 s each on 4 vCPUs (AMD EPYC), summing to 67 s.", "Its runs, timed or not, include those on the perfect crystal, and the semilocal search for the defect's structures."]}}